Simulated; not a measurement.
{"material": "amorphous Si₆₈Sr₃₂ oxynitride with 68% N", "family": "silicate glasses and oxynitrides", "design": {"base": "Si", "second": "Sr", "second_percent": 32, "third": null, "third_percent": 0, "fourth": null, "fourth_percent": 0, "nitrogen": 68}, "nominal_atomic_percent": {"N": 37.83, "O": 17.8, "Si": 30.17, "Sr": 14.2}, "method": "One cell of this glass, which learned potentials quenched from the melt and DFT then relaxed. One cell's values scatter about the glass's. Springs kept the hot anions from pairing. So fast a quench leaves more disorder than a real glass has, and the composition may really crystallise or unmix. VASP then calculated the cells in r²SCAN+rVV10 at one k-point, without spin. A cell counts as relaxed if no force is over 0.15 eV/Å. A learned potential proposes how the ions follow a strain or a field, and directions in which it slides are pinned. That can leave one cell's modulus a fifth too high. The moduli are Voigt's averages, an upper bound. Neighbours are counted within 1.32 times the cation's usual distance to its three nearest anions, and their means are over the cations. The mean bond length averages each kind of bond's median. The formation energy is from the elements' crystals and molecules, whose runs had their own cutoff and k-meshes, with no correction. The electrons' responses are plain r²SCAN's. The spectrum is of independent electrons on a finer mesh, with the empty bands raised by HSE06's shift. Tauc's line is fitted where α is 30,000 to 200,000 per cm, and no gap is given where it ends well below the cells' lowest transitions. The index is at 633 nm, from ε∞ in a finite field, with that spectrum's dispersion.", "check_against_measurements": {"summary": "Against measurements on dense films and bulk glasses of oxides and oxynitrides, this method's mean error, and its root-mean-square error in a change, were: density 1% low and 5% (45 cases); Young's modulus 18% low and 21% (29 cases); index 1% high and 3% (34 cases); dielectric constant κ 3% low and 37% (76 cases); Tauc gap 13% low and 23% (31 cases, and 1 with no value). Over amorphous materials of all sorts, they were 1% high and 2% for 50 bond lengths, and 1% high and 13% for 53 coordination numbers. No formation energy or thermal conductivity was compared.", "properties": {"density": {"bar": "met", "least_change_taken_as_resolved": "12%"}, "Young's modulus": {"bar": "missed, with an error in a change of 21% (23% among films), against a bar of 11% and 64% for predicting no change", "least_change_taken_as_resolved": "26%"}, "refractive index": {"bar": "missed, with an error in a change of 4.1% among films, against a bar of 3.5% and 19% for predicting no change", "least_change_taken_as_resolved": "7%"}, "dielectric constant κ": {"bar": "missed, with an error in a change of 37% (45% among films), against a bar of 15% and 90% for predicting no change", "least_change_taken_as_resolved": "45%"}, "Tauc gap": {"bar": "missed, with an error in a change of 23%, against a bar of 9% and 39% for predicting no change", "least_change_taken_as_resolved": "26%"}, "mean bond length": {"bar": "missed, with an error in a change of 2.7% among films, against a bar of 2% and 22% for predicting no change", "least_change_taken_as_resolved": "4%"}, "mean coordination number": {"bar": "missed, with an error in a change of 13% (15% among films), against a bar of 10% and 69% for predicting no change", "least_change_taken_as_resolved": "17%"}}}, "atoms_in_the_cell": {"N": 38, "O": 18, "Si": 30, "Sr": 15}, "density_g_per_cm3": 3.571, "youngs_modulus_gpa": 123.961, "mean_coordination": 5.044, "mean_bond_length_angstrom": 2.193, "formation_energy_ev_per_atom": -1.814, "static_dielectric_constant": 9.722, "refractive_index": 1.911, "tauc_gap_ev": 3.987, "bulk_modulus_gpa": 98.234, "shear_modulus_gpa": 48.059, "electronic_dielectric_constant": 3.538, "hse06_gap_between_levels_at_gamma_ev": 3.45, "failures": [], "structure_from_the_learned_potential": {"cubic_cell_side_angstrom": 11.156, "positions_angstrom": {"N": [[9.203, 4.282, 2.376], [6.403, 8.419, 3.8], [6.071, 6.499, 6.04], [0.821, 2.78, 8.848], [4.611, 10.334, 10.376], [8.445, 5.875, 0.174], [1.591, 2.874, 3.956], [7.568, 8.364, 1.114], [8.731, 1.752, 3.554], [8.437, 6.808, 5.019], [2.586, 0.265, 6.897], [4.427, 1.262, 1.175], [1.118, 4.262, 6.462], [7.477, 4.159, 4.619], [6.955, 10.669, 2.857], [9.219, 9.114, 3.402], [0.478, 10.183, 5.504], [6.443, 6.395, 9.202], [3.221, 5.341, 11.11], [4.699, 10.797, 4.647], [0.029, 10.55, 1.993], [7.532, 8.993, 6.552], [1.526, 5.339, 2.362], [10.377, 7.771, 1.349], [3.981, 3.84, 2.376], [7.682, 3.878, 9.581], [1.041, 6.518, 10.85], [10.073, 3.48, 10.84], [9.359, 2.074, 8.475], [0.812, 8.364, 3.547], [9.7, 8.115, 10.068], [7.058, 10.841, 8.751], [4.705, 1.812, 5.975], [5.974, 4.63, 0.385], [7.07, 0.513, 5.934], [5.993, 1.93, 3.38], [0.415, 1.016, 10.994], [0.149, 1.697, 6.245]], "O": [[4.778, 6.466, 1.831], [7.714, 5.04, 7.19], [7.901, 1.231, 1.014], [2.663, 8.478, 5.401], [5.043, 4.56, 7.513], [10.257, 4.785, 8.468], [5.011, 1.506, 8.981], [3.041, 5.266, 4.47], [1.898, 5.24, 8.689], [0.837, 9.358, 10.745], [0.194, 0.099, 8.1], [4.976, 10.457, 7.431], [10.227, 3.693, 4.727], [3.166, 7.481, 9.154], [4.503, 9.736, 2.087], [0.363, 7.441, 6.202], [2.494, 10.662, 0.953], [1.362, 3.575, 0.346]], "Si": [[5.536, 9.891, 3.442], [0.004, 7.906, 10.975], [8.893, 7.61, 0.366], [9.278, 3.582, 9.259], [6.859, 10.413, 7.087], [7.596, 5.503, 5.604], [5.417, 11.096, 9.075], [2.448, 6.259, 9.877], [7.509, 1.113, 2.576], [10.686, 8.999, 2.6], [0.457, 2.613, 10.539], [0.646, 4.344, 8.048], [0.886, 10.746, 0.581], [6.183, 5.736, 7.669], [1.016, 8.598, 5.242], [1.635, 5.18, 0.73], [8.807, 3.414, 3.861], [4.112, 10.833, 0.768], [4.69, 2.304, 2.361], [0.557, 3.135, 5.329], [0.959, 0.182, 6.549], [9.286, 4.52, 0.771], [4.087, 0.215, 6.24], [4.509, 5.06, 1.059], [7.091, 7.875, 5.369], [2.403, 4.255, 3.335], [7.758, 9.116, 2.654], [5.831, 1.054, 4.918], [10.885, 1.706, 7.944], [7.044, 5.244, 10.324]], "Sr": [[7.018, 2.525, 7.454], [9.404, 7.269, 7.64], [10.655, 6.203, 3.906], [2.154, 10.787, 3.569], [2.776, 6.392, 6.609], [6.304, 2.291, 10.838], [5.373, 7.934, 10.858], [9.109, 10.922, 10.208], [3.319, 2.807, 7.913], [7.096, 6.049, 2.521], [10.833, 2.02, 2.191], [2.43, 9.773, 8.858], [5.006, 4.085, 4.986], [9.267, 10.912, 5.061], [3.072, 7.394, 3.177]]}}, "structure_relaxed_by_dft": {"cubic_cell_side_angstrom": 11.145, "positions_angstrom": {"N": [[9.173, 4.269, 2.384], [6.394, 8.404, 3.803], [6.067, 6.495, 6.054], [0.822, 2.778, 8.827], [4.585, 10.311, 10.36], [8.421, 5.868, 0.193], [1.593, 2.865, 3.951], [7.562, 8.357, 1.117], [8.719, 1.745, 3.556], [8.416, 6.796, 4.999], [2.58, 0.256, 6.89], [4.422, 1.275, 1.147], [1.109, 4.282, 6.444], [7.463, 4.125, 4.656], [6.96, 10.653, 2.868], [9.216, 9.067, 3.406], [0.472, 10.188, 5.471], [6.417, 6.386, 9.219], [3.23, 5.351, 11.097], [4.698, 10.784, 4.642], [11.134, 10.538, 1.966], [7.52, 8.982, 6.548], [1.506, 5.337, 2.352], [10.369, 7.74, 1.348], [3.956, 3.841, 2.368], [7.683, 3.877, 9.586], [1.048, 6.521, 10.827], [10.084, 3.483, 10.848], [9.346, 2.08, 8.476], [0.83, 8.373, 3.522], [9.682, 8.105, 10.059], [7.053, 10.828, 8.754], [4.69, 1.813, 5.961], [5.972, 4.586, 0.41], [7.063, 0.52, 5.935], [5.988, 1.927, 3.372], [0.442, 1.013, 10.961], [0.146, 1.703, 6.236]], "O": [[4.782, 6.459, 1.827], [7.733, 5.059, 7.205], [7.905, 1.212, 1.017], [2.673, 8.495, 5.39], [5.07, 4.531, 7.511], [10.258, 4.795, 8.48], [4.991, 1.489, 8.964], [3.025, 5.28, 4.46], [1.907, 5.24, 8.67], [0.839, 9.341, 10.729], [0.184, 0.09, 8.08], [4.972, 10.433, 7.422], [10.218, 3.696, 4.719], [3.168, 7.487, 9.132], [4.51, 9.738, 2.08], [0.362, 7.457, 6.179], [2.487, 10.644, 0.977], [1.396, 3.569, 0.331]], "Si": [[5.537, 9.879, 3.444], [11.143, 7.89, 10.959], [8.879, 7.59, 0.369], [9.278, 3.586, 9.267], [6.866, 10.41, 7.088], [7.586, 5.491, 5.608], [5.407, 11.068, 9.062], [2.457, 6.257, 9.862], [7.493, 1.111, 2.582], [10.675, 8.982, 2.584], [0.477, 2.615, 10.525], [0.652, 4.344, 8.032], [0.884, 10.732, 0.574], [6.185, 5.733, 7.68], [1.026, 8.612, 5.213], [1.639, 5.182, 0.721], [8.793, 3.407, 3.871], [4.104, 10.828, 0.768], [4.68, 2.309, 2.348], [0.558, 3.142, 5.321], [0.953, 0.188, 6.529], [9.265, 4.511, 0.778], [4.08, 0.206, 6.23], [4.506, 5.04, 1.066], [7.075, 7.862, 5.367], [2.391, 4.256, 3.321], [7.752, 9.097, 2.66], [5.825, 1.058, 4.912], [10.865, 1.704, 7.936], [7.025, 5.229, 10.334]], "Sr": [[7.015, 2.548, 7.429], [9.397, 7.26, 7.632], [10.65, 6.209, 3.894], [2.149, 10.824, 3.566], [2.766, 6.408, 6.598], [6.318, 2.25, 10.798], [5.353, 7.928, 10.864], [9.1, 10.88, 10.257], [3.331, 2.812, 7.904], [7.089, 6.04, 2.529], [10.805, 2.018, 2.174], [2.425, 9.774, 8.851], [4.982, 4.083, 4.979], [9.244, 10.887, 5.039], [3.087, 7.398, 3.171]]}}, "run_times": ["melt and quench on the learned potential PET-MAD-S 1.6 (with VASP's single points, to correct its pressure), 6 runs (95 to 102 atoms): 4,320 to 7,173 s each on 4 vCPUs (AMD EPYC, Intel Xeon).", "r²SCAN+rVV10 relaxation in VASP, 6 runs (95 to 102 atoms): 177 to 601 s each on 16 vCPUs (AMD EPYC, Intel Xeon).", "r²SCAN response to a field in VASP, 4 runs (95 to 102 atoms): 883 to 1,740 s each on 16 vCPUs (AMD EPYC, Intel Xeon).", "r²SCAN+rVV10 force constants in VASP, 4 runs (95 to 102 atoms): 521 to 1,198 s each on 16 vCPUs (AMD EPYC).", "r²SCAN+rVV10 elastic constants in VASP, 6 runs (95 to 102 atoms): 597 to 1,202 s each on 16 vCPUs (AMD EPYC, Intel Xeon).", "HSE06 levels in VASP, 4 runs (95 to 102 atoms): 157 to 200 s each on 16 vCPUs (AMD EPYC).", "r²SCAN optical spectrum in VASP, 4 runs (95 to 102 atoms): 470 to 792 s each on 16 vCPUs (AMD EPYC)."]}